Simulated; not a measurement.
{"material": "amorphous Fe₆₃.₈P₁₅V₁₁.₂C₁₀", "nominal_atomic_percent": {"C": 10.0, "Fe": 63.8, "P": 15.0, "V": 11.2}, "how_its_cells_were_made": "The learned potential PET-OMat-S 1.0 cooled 4 melts of about 100 atoms (starting temperature 2400 to 2600 K) at 66 to 72 K/ps, with its pressure corrected to DFT's, to 45% of their starting temperature, and then to 300 K in a few ps. VASP, in r²SCAN at one k-point, with collinear spin from a ferromagnetic start, then relaxed each glass's atoms and volume at 0 K. So fast a quench leaves more disorder than a real glass has, and the composition may really crystallise or unmix.", "cell": "Number 1 of 4. One cell's values scatter about the glass's.", "atoms_in_the_cell": {"C": 10, "Fe": 64, "P": 15, "V": 11}, "structure": {"method": "A learned potential's quench, relaxed in r²SCAN by VASP.", "cubic_cell_side_angstrom": 10.47, "positions_angstrom": {"C": [[5.31, 5.44, 9.7], [3.99, 6.1, 6.62], [9.32, 6.49, 5.88], [8.32, 5.8, 10.34], [8.32, 1.01, 3.22], [9.93, 8.59, 3.47], [0.47, 5.12, 3.06], [6.39, 1.22, 6.68], [3.23, 7.22, 10.19], [5.86, 7.22, 4.64]], "Fe": [[6.52, 0.86, 10.14], [1.56, 5.73, 4.57], [8.08, 7.62, 9.98], [4.94, 3.21, 5.28], [1.09, 9.94, 0.39], [5.21, 1.84, 8.32], [2.05, 5.32, 2.0], [2.42, 7.21, 6.49], [5.73, 3.52, 2.86], [0.98, 9.31, 7.62], [3.32, 3.79, 3.52], [10.39, 0.8, 8.77], [4.64, 4.43, 7.99], [5.16, 9.74, 8.72], [5.12, 9.7, 1.11], [0.33, 5.3, 6.66], [5.4, 3.51, 0.07], [8.12, 1.18, 7.84], [7.9, 2.15, 1.7], [0.56, 7.14, 2.83], [8.5, 3.98, 0.27], [7.15, 10.31, 2.3], [9.4, 3.39, 8.49], [9.28, 2.5, 3.9], [2.74, 1.81, 5.08], [1.28, 6.96, 0.18], [2.5, 0.74, 8.37], [3.6, 5.4, 0.07], [7.13, 9.78, 6.59], [9.1, 7.59, 7.54], [5.31, 7.43, 0.03], [8.77, 10.43, 0.08], [3.82, 9.49, 3.73], [0.25, 1.13, 6.38], [7.59, 7.47, 5.55], [2.25, 1.59, 2.59], [1.35, 1.85, 0.04], [9.37, 3.11, 6.17], [8.23, 5.22, 6.73], [3.13, 7.69, 1.75], [6.62, 5.74, 3.58], [9.63, 8.63, 1.48], [6.61, 5.61, 1.01], [3.88, 1.17, 0.04], [10.18, 8.63, 9.49], [1.2, 3.05, 7.59], [0.94, 3.47, 4.59], [2.19, 5.41, 8.49], [6.18, 9.35, 4.35], [5.55, 7.67, 2.65], [2.91, 4.52, 6.11], [0.94, 4.32, 10.3], [4.35, 6.92, 8.42], [3.09, 3.15, 9.28], [6.88, 3.21, 7.01], [3.17, 9.07, 9.88], [0.02, 3.48, 1.97], [6.64, 7.68, 7.96], [8.18, 7.73, 3.27], [9.87, 5.75, 9.14], [4.68, 1.24, 3.6], [7.33, 3.85, 4.78], [9.69, 5.85, 1.39], [10.04, 0.82, 2.05]], "P": [[0.68, 1.11, 4.18], [7.2, 2.9, 9.21], [7.14, 8.38, 1.28], [9.64, 2.1, 0.1], [2.32, 7.83, 4.26], [3.46, 2.49, 7.07], [2.73, 3.31, 1.1], [0.84, 7.16, 8.09], [7.46, 9.6, 8.91], [3.27, 9.12, 7.54], [9.43, 9.77, 6.66], [8.04, 4.25, 2.54], [4.53, 5.53, 2.22], [5.66, 1.6, 1.59], [3.0, 10.11, 1.63]], "V": [[7.05, 5.35, 8.89], [2.13, 9.88, 5.52], [6.91, 1.43, 4.76], [5.91, 5.66, 6.2], [9.1, 10.12, 4.35], [9.37, 5.32, 4.24], [4.64, 0.41, 6.24], [4.04, 6.25, 4.43], [4.9, 8.16, 6.12], [1.19, 9.56, 3.08], [0.04, 7.91, 5.3]]}}, "density": {"method": "The volume that VASP's r²SCAN gave after the learned potential's quench.", "known_error": "Against 31 measured amorphous metals it was 3% high on average, and its root-mean-square error in a change was 9%.", "g_per_cm3": 6.83}}